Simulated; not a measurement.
{"formula": "TlAgTe", "space_group": "Pnma", "property": "surface energy and band edges", "of": {"face": "(1 0 1)", "termination": "Tl, with Tl at 0.17 Å and Te at 0.31 Å beneath it as cut"}, "method": {"name": "r²SCAN+rVV10 on a slab, with HSE06 for the band edges that are marked so", "program": "dft", "known_error": "In our tests on ten faces, ionisation energies were on average 0.4 eV off in HSE06 and 0.8 in r²SCAN, and up to 1.1 and 1.7 too low (MgO), and seven faces' affinities 0.3 and 0.4 eV off on average, and up to 0.9 and 1.2; the surface energy is untested."}, "notes": ["The cut breaks 10.5 Tl–Te (3.60 to 3.63 Å) and 3.5 Ag–Te (2.79 Å) bonds per nm², besides 7.0 Tl–Tl (3.69 Å) and 3.5 Tl–Ag (3.45 Å) contacts, for the two new faces together.", "The slab is bare and stoichiometric. A learned potential (PET-OMat) chose its cut and starting positions, from which r²SCAN+rVV10 relaxed it, with its middle held. A reconstruction may have been missed.", "The remaining notes are on the crystal's structure and ground state.", "r²SCAN+rVV10 puts Cu's and Ag's filled d levels too high, so such a compound's gap is typically 0.6 to 1.1 eV too narrow, and can close.", "With spin–orbit coupling a gap in r²SCAN+rVV10 is usually too narrow, so it needn't be nearer the real one than the gap without."], "structure": {"cell": {"a": 8.696, "b": 4.885, "c": 7.823}, "sites": [["Tl", "4c", 0.0144, 0.25, 0.1761], ["Ag", "4c", 0.335, 0.25, 0.916], ["Te", "4c", 0.1842, 0.25, 0.6013]], "relaxed_in": "r²SCAN+rVV10", "starting_structure": "a measured one from the Crystallography Open Database", "slab": {"atoms": 36, "thickness_A": 17.4, "surface_cell": {"a": 4.88, "b": 11.7, "gamma": 90.0}}}, "values": {"surface_energy_J_per_m2": 0.42, "ionisation_energy_eV": 4.23, "electron_affinity_eV": 3.39, "ionisation_energy_hse06_eV": 4.36, "electron_affinity_hse06_eV": 3.27, "gap_at_face_eV": 0.84, "tensile_surface_stress_averaged_over_directions_N_per_m": 0.3, "outer_atoms_move_out_from_slab_middle_A": {"Tl": -0.18}}, "ground_state": {"method": "r²SCAN+rVV10", "program": "dft", "energy_above_hull_meV_per_atom": 0, "magnetic_order": "none"}, "notes_on_the_results": {"notes": ["The values leave out spin–orbit coupling, which takes the crystal's gap from 0.84 to 0.59 eV, and can move both band edges."]}, "run_times": {"this_property": ["The learned potential PET-OMat, first guess at the structure, which DFT may not use (12 atoms): 8 s on 4 vCPUs (Intel Xeon).", "The learned potential PET-OMat, screening and relaxations of candidate slabs, 3 runs (at most 128 atoms): from 34 s (1 face) to 7.8 min (14 faces) on 16 vCPUs, summing to 9.3 min.", "r²SCAN+rVV10 relaxation in a fixed cell, 7 runs (cell with vacuum): from 13 s (24 atoms, 15 k-points, 6 steps) to 1.7 min (36 atoms, 15 k-points, 7 steps) on 16 vCPUs, summing to 6.3 min.", "r²SCAN+rVV10 relaxation in a fixed cell, 2 runs (24 atoms, cell with vacuum): 97 s (10 k-points, 6 steps) and 2.0 min (15 k-points, 9 steps) on 4 vCPUs (Intel Xeon).", "r²SCAN+rVV10 single point, 9 runs: from 15 s (12 atoms, 108 k-points) to 56 s (24 atoms, 8 k-points, cell with vacuum) on 4 vCPUs, summing to 5.9 min.", "r²SCAN+rVV10 single point, 7 runs (cell with vacuum): from 30 s (24 atoms, 12 k-points) to 78 s (36 atoms, 24 k-points) on 16 vCPUs (Intel Xeon), summing to 5.1 min.", "r²SCAN+rVV10 single point with band energies, 4 runs (36 atoms, cell with vacuum): from 44 s (18 k-points, bands at 18 k-points) to 2.7 min (24 k-points, bands at 22 k-points) on 16 vCPUs, summing to 7.5 min.", "r²SCAN+rVV10 single point with band energies, 2 runs (12 atoms, bands at 1 k-point): 17 s (54 k-points) and 18 s (72 k-points) on 4 vCPUs (Intel Xeon).", "HSE06 single point with band energies (12 atoms, 54 k-points, bands at 9 k-points): 52 s on 16 vCPUs (Intel Xeon).", "HSE06 single point (12 atoms, 54 k-points): 2.4 min on 16 vCPUs (AMD EPYC).", "HSE06 single point, 4 runs (24 atoms, cell with vacuum): from 2.0 min (8 k-points) to 5.4 min (12 k-points) on 16 vCPUs (Intel Xeon), summing to 12 min.", "Together these used 12 vCPU-hours.", "These runs were for 5 cuts of its faces together."]}}